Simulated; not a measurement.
{"material": "P6/mmm YCo₅(11-21) on Fm-3m TaN(100)", "family": "joints between two conductors", "design": {"substrate": "TaN Fm-3m", "film": "YCo5", "fit": 1}, "method": "One abrupt interface between two stoichiometric slabs in vacuum, at 0 K, with the film strained to the substrate. Indices are on the axes of each space group's standard setting. Each crystal was relaxed beforehand in r²SCAN+rVV10 in VASP. The learned potential PET-MAD ranked its faces and endings, and with D3 chose the arrangement, and but for magnetic metals and some other magnets set the film's thinning and inner displacements and each slab's far face, which DFT holds as they are. r²SCAN+rVV10 in our DFT code (PAW, 480 eV, dipole correction) relaxed up to 6 Å on each side of the interface, and the same atoms of each slab alone, for up to three pairs of endings. The values are those of the pair with the highest work of separation less the cost of its two cuts, which is the potential's less what the bare slabs gain in DFT.", "check_against_measurements": {"summary": "The works were compared with published values for 30 pairs. The 6 pairs of solid elements, whose values rest on estimated surface energies, were 0.27 J/m² off (root mean square), but the 24 of a metal on a carbide, nitride or boride, mostly measured as liquid drops and then raised by 28% (the median by which the solid metals' calculated surface energies exceed their liquids' measured surface tensions), were 1.3 J/m² too high on average, and their differences hardly beat predicting none (1.15 against 1.26 J/m²). The work functions of 41 faces, nearly all of elements, were 0.31 eV off, and 0.11 eV too low on average. Works between other compounds, and the distance, are unchecked. About a fifth of the library was added after this comparison: most of its magnets, ordered alloys and semimetals, every crystal of over 24 atoms, and those with Pr, Nd or a noble gas.", "properties": {"work of separation": {"bar": "missed, with an error in a change of 1.18 J/m², against a bar of 0.45 and 1.44 for predicting no change", "least_change_taken_as_resolved": "1.45 J/m²"}, "contact potential": {"bar": "missed, with an error in a change of 0.41 eV, against a bar of 0.30 and 0.82 for predicting no change", "least_change_taken_as_resolved": "0.45 eV"}}}, "warnings": ["r²SCAN often makes a magnetic metal's moments too large, as it may YCo₅'s.", "Nothing tests how far the two crystals would react in time, or whether this interface could be grown. Other faces, endings or oxygen contents can give very different values."], "caution": "Some of these results are doubtful; see the notes after them.", "substrate": {"formula": "TaN", "space_group": "Fm-3m", "lattice_lengths_A": [4.389, 4.389, 4.389], "face": "(100)", "cells_in_the_ending": 1, "outer_planes_before_relaxing": "TaN, TaN at 2.2 Å", "on_the_relaxed_bare_face": "each element's outermost atom lies at a depth of 0.0 Å for N and 0.4 Å for Ta", "bare_work_function_eV": 3.03}, "film": {"formula": "YCo5", "space_group": "P6/mmm", "lattice_lengths_A": [4.921, 4.921, 3.888], "face": "(11-21)", "cells_in_the_ending": 1, "outer_planes_before_relaxing": "YCo₄, Co at 1.0 Å, YCo₄ at 2.1 Å", "on_the_relaxed_bare_face": "each element's outermost atom lies at a depth of 0.0 Å for Y and 0.0 Å for Co", "note": "The lattice lengths are the unstrained crystal's, and the bare levels the strained film's.", "bare_work_function_eV": 4.01}, "fit": "1 cell of YCo₅(11-21) on 4 of TaN(100), with [2-1-1-3] along [011], in 38.5 Å² and 84 atoms; the film is strained by +3.0% and −4.6% in the plane and +0.9% along its normal", "values": {"work_of_separation_J_per_m2": 3.25, "shortest_distance_across_A": 2.0, "contact_potential_eV": 0.98}, "standard_errors": {}, "definitions": {"work_of_separation_J_per_m2": "The energy to part the interface into two relaxed slabs, with the film still strained.", "shortest_distance_across_A": "The shortest distance between an atom of the substrate and one of the film.", "contact_potential_eV": "The film's work function less the substrate's, on the bare faces that join."}, "search": ["the learned potential PET-MAD, with D3's dispersion, relaxed 32 placings of 2 pairs of endings, and has a work of separation of 2.88 J/m² for this one", "TaN ends, before relaxing and in one cell of its face, in TaN, TaN at 2.2 Å", "YCo₅ ends, before relaxing and in one cell of its face, in YCo₄, Co at 1.0 Å, YCo₄ at 2.1 Å", "the potential has no spin, and was given Ni in place of Co", "in the search, magnetic YCo₅ kept its bulk's structure throughout"], "other_endings": ["in the same DFT with YCo₅ ending in Co, YCo₄ at 1.0 Å, Co at 2.1 Å, which ranks 0.15 J/m² behind: contact potential +1.04 eV and work of separation 3.08 J/m², with a bare work function of 4.08 eV for YCo₅ and Co–N nearest across (its joined cell's furthest atom, of Ta, moved 0.78 Å)"], "bonding": "shortest distance across 2.00 Å (Co–N, the film's atom first); contacts within 1.17 times their covalent radii and 0.7 Å of both atoms' shortest: Co–N 5.2 per nm² at 2.00 Å, Y–N 2.6 per nm² at 2.38 Å, Co–Ta 23.4 per nm² at 2.53–3.20 Å", "magnetism": ["bulk YCo₅ is ferromagnetic, with 0.5 µB on Y (opposed) and 1.7 to 1.8 µB on Co and 7.8 µB for each formula unit, which came lowest from 10 collinear starts in VASP's r²SCAN before it was relaxed, by 117 meV for each magnetic atom; longer and non-collinear orders weren't tried, and the real crystal's may differ", "in our DFT code's spheres, which differ from VASP's, its magnetic atoms nearest the interface have 1.4 to 1.8 µB on Co, against 1.9 µB on Co at the bare face; inside the slab they have 1.8 µB on Co", "with spins started as in the bulk, the joined cell has 47.4 µB, and its parts 48.9"], "moments_of_the_structures_atoms_bohr_magnetons": [0.0, -0.0, -0.0, 0.0, 0.0, -0.0, 0.0, 0.0, 0.01, -0.0, -0.02, -0.02, -0.0, -0.0, -0.0, 0.0, 0.0, -0.0, -0.0, 0.0, 0.01, -0.01, -0.03, 0.01, -0.0, -0.0, -0.0, 0.0, 0.0, 0.0, -0.0, 0.0, 0.01, -0.01, -0.03, 0.01, 0.0, -0.0, 0.0, 0.0, 0.01, 0.0, -0.0, 0.0, -0.0, -0.01, -0.07, 0.01, 2.07, -0.25, 1.91, 1.91, 1.93, 1.93, 1.81, -0.24, 1.85, 1.85, 1.84, 1.84, 1.85, -0.24, 1.85, 1.85, 1.84, 1.84, 1.81, -0.22, 1.81, 1.82, 1.82, 1.82, 1.74, -0.2, 1.87, 1.87, 1.85, 1.86, 1.64, -0.09, 1.79, 1.76, 1.41, 1.39], "structure": {"cell_A": [[6.206, 0.0, 0.0], [0.0, 6.206, 0.0], [0.0, 0.0, 38.4]], "symbols": "Ta N Ta N Ta N Ta N Ta N Ta N Ta N Ta N Ta N Ta N Ta N Ta N Ta N Ta N Ta N Ta N Ta N Ta N Ta N Ta N Ta N Ta N Ta N Ta N Co Y Co Co Co Co Co Y Co Co Co Co Co Y Co Co Co Co Co Y Co Co Co Co Co Y Co Co Co Co Co Y Co Co Co Co", "substrate_atoms": 48, "positions_from_the_learned_potential_A": [[1.27, 1.45, 6.96], [5.93, 6.11, 6.6], [5.97, 6.13, 8.89], [1.31, 1.48, 9.14], [1.26, 1.46, 11.35], [5.91, 6.11, 11.14], [6.06, 6.07, 13.36], [1.23, 1.58, 13.61], [1.25, 1.54, 15.85], [6.07, 6.08, 15.57], [5.87, 6.03, 17.8], [1.43, 1.5, 17.99], [1.27, 4.55, 6.96], [5.93, 3.0, 6.6], [5.97, 3.02, 8.89], [1.31, 4.58, 9.14], [1.26, 4.57, 11.35], [5.91, 3.01, 11.14], [5.91, 3.12, 13.35], [1.41, 4.5, 13.64], [1.37, 4.52, 15.84], [5.88, 3.1, 15.59], [6.12, 3.07, 17.9], [1.39, 4.59, 18.12], [4.38, 1.45, 6.96], [2.83, 6.11, 6.6], [2.87, 6.13, 8.89], [4.42, 1.48, 9.14], [4.36, 1.46, 11.35], [2.8, 6.11, 11.14], [2.78, 0.01, 13.35], [4.51, 1.41, 13.56], [4.48, 1.42, 15.76], [2.78, 0.02, 15.59], [2.93, 6.13, 17.88], [4.41, 1.56, 17.86], [4.38, 4.55, 6.96], [2.83, 3.0, 6.6], [2.87, 3.02, 8.89], [4.42, 4.58, 9.14], [4.36, 4.57, 11.35], [2.8, 3.01, 11.14], [2.93, 2.96, 13.36], [4.33, 4.68, 13.56], [4.36, 4.69, 15.75], [2.93, 2.98, 15.56], [3.1, 3.14, 18.72], [4.43, 4.47, 17.83], [4.42, 4.42, 31.8], [2.43, 2.42, 30.75], [0.36, 4.49, 30.75], [4.5, 0.35, 30.75], [5.53, 2.42, 30.75], [2.43, 5.52, 30.75], [0.43, 0.42, 29.7], [4.65, 4.64, 28.65], [2.58, 0.5, 28.65], [0.51, 2.57, 28.65], [1.54, 4.64, 28.65], [4.65, 1.53, 28.65], [2.65, 2.64, 27.6], [0.65, 0.65, 26.56], [4.79, 2.71, 26.56], [2.72, 4.78, 26.56], [3.76, 0.65, 26.56], [0.65, 3.75, 26.56], [4.87, 4.86, 25.51], [2.87, 2.86, 24.46], [0.8, 4.93, 24.46], [4.94, 0.79, 24.46], [5.97, 2.86, 24.46], [2.87, 5.96, 24.46], [0.88, 0.87, 23.41], [5.09, 5.08, 22.36], [3.02, 0.94, 22.36], [0.95, 3.01, 22.36], [1.98, 5.08, 22.36], [5.09, 1.97, 22.36], [3.09, 3.08, 21.31], [1.1, 1.09, 20.26], [5.23, 3.15, 20.26], [3.16, 5.22, 20.26], [4.2, 1.09, 20.26], [1.1, 4.19, 20.26]], "relaxed_positions_A": [[1.27, 1.45, 6.96], [5.93, 6.11, 6.6], [5.97, 6.13, 8.89], [1.31, 1.48, 9.14], [1.26, 1.46, 11.35], [5.91, 6.11, 11.14], [5.95, 5.97, 13.43], [1.11, 1.46, 13.54], [1.25, 1.61, 15.73], [6.07, 6.17, 15.67], [5.77, 5.98, 17.91], [1.3, 1.48, 17.88], [1.27, 4.55, 6.96], [5.93, 3.0, 6.6], [5.97, 3.02, 8.89], [1.31, 4.58, 9.14], [1.26, 4.57, 11.35], [5.91, 3.01, 11.14], [5.95, 3.19, 13.37], [1.49, 4.59, 13.47], [1.25, 4.42, 15.58], [5.76, 3.02, 15.58], [5.95, 3.01, 17.78], [1.31, 4.56, 17.73], [4.38, 1.45, 6.96], [2.83, 6.11, 6.6], [2.87, 6.13, 8.89], [4.42, 1.48, 9.14], [4.36, 1.46, 11.35], [2.8, 6.11, 11.14], [2.85, 0.09, 13.37], [4.58, 1.5, 13.46], [4.34, 1.36, 15.58], [2.66, -0.08, 15.6], [2.83, 6.14, 17.81], [4.33, 1.53, 17.72], [4.38, 4.55, 6.96], [2.83, 3.0, 6.6], [2.87, 3.02, 8.89], [4.42, 4.58, 9.14], [4.36, 4.57, 11.35], [2.8, 3.01, 11.14], [2.83, 2.85, 13.39], [4.21, 4.55, 13.5], [4.38, 4.73, 15.65], [2.91, 3.02, 15.63], [2.88, 3.11, 18.31], [4.27, 4.46, 17.72], [4.55, 4.78, 31.54], [2.56, 2.78, 30.49], [0.49, 4.85, 30.49], [4.62, 0.71, 30.49], [5.66, 2.78, 30.49], [2.56, 5.89, 30.49], [0.56, 0.79, 29.44], [4.77, 5.0, 28.4], [2.7, 0.86, 28.4], [0.63, 2.93, 28.4], [1.67, 5.0, 28.4], [4.77, 1.89, 28.4], [2.78, 3.0, 27.35], [0.78, 1.01, 26.3], [4.92, 3.08, 26.3], [2.85, 5.14, 26.3], [3.88, 1.01, 26.3], [0.78, 4.11, 26.3], [4.99, 5.22, 25.25], [3.01, 3.24, 24.16], [0.95, 5.31, 24.23], [5.08, 1.17, 24.22], [6.09, 3.22, 24.16], [2.99, 6.32, 24.16], [1.05, 1.27, 23.19], [5.26, 5.47, 22.22], [3.18, 1.34, 22.08], [1.12, 3.39, 22.08], [2.17, 5.4, 22.04], [5.17, 2.4, 22.02], [3.12, 3.34, 20.87], [1.05, 1.26, 20.23], [5.33, 3.77, 20.14], [3.54, 5.56, 20.16], [4.37, 1.47, 19.72], [1.25, 4.58, 19.73]], "largest_force_eV_per_A": 0.055}, "notes_on_the_results": {"warnings": ["In the joined cell, through much of the slab of TaN, some distances between neighbours have changed by about 0.3 Å beyond any strain, so it may no longer have the structure that is named."]}, "run_times": ["structure search with the learned potential PET-MAD and D3 (84 atoms): 174 s on 16 vCPUs (AMD EPYC).", "r²SCAN+rVV10 relaxation of a slab in our DFT code, 6 runs (36 to 84 atoms): 161 to 3,318 s each on 16 vCPUs (AMD EPYC, Intel Xeon).", "r²SCAN+rVV10 single point of a slab in our DFT code, 2 runs (84 atoms): 446 to 608 s each on 60 vCPUs (AMD EPYC).", "r²SCAN+rVV10 single point of a slab in our DFT code, 3 runs (36 to 48 atoms): 53 to 188 s each on 16 vCPUs (Intel Xeon)."]}